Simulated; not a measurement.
{"film": "amorphous In–Ga oxide (In:Ga = 2:1)", "defect": "one F in place of an O", "series": "F atoms in place of O in amorphous In–Ga oxide (In:Ga = 2:1), from site to site", "method": "Plane-wave PAW DFT in our DFT code, at the one k-point (¼, ¼, ¼) and at the film's own fixed lattice. r²SCAN found the structures, with the middle of a smooth cutoff at 330 eV in the searches and then at 540 eV. HSE06, DD-PBE0 and HISS are single points at those structures, at 510 eV. DD-PBE0 has 1/ε∞ = 0.259 of exact exchange, by the film's calculated ε∞, and HISS is a double range-separated hybrid. An even number of electrons was relaxed without spin, and then tested for a lower magnetic state in r²SCAN, but not in the hybrids. \"HSE06, relaxed\" is no single point, but has each structure converged again in HSE06. At each charge DFT relaxed starting structures about the site. Where a first round of those gave a form of the wanted sort, with an even number of electrons, a learned potential proposed more. The lowest form of that sort was taken, which needn't be the lowest in the cell. Where hops were searched, it then settled, step by step, into any lower minimum that it reaches with its charge kept, either over less than 0.2 eV or, if that minimum is no hop away, by a way no higher than its lowest hop. The film wasn't annealed about it. At +1 it's the ion F⁻ at the chosen O's site, or within 2.5 Å of it. At −1, r²SCAN searched for a form that traps two further electrons on metals, of which one lies within 4.2 Å of that site or of the ion. Where there is none, or the level (+1/−1) lies over the conduction edge, it's a shallow donor as far as this search shows, and any such trap is at most metastable. Its starts had the ion at or beside its site, so that form and level are for an ion that has had no time to diffuse away. Parting into a neutral vacancy and a distant ion is often lower, and is estimated apart, where both were calculated. That adds the vacancy's formation energy to that of the added ion that is its cell's lowest in r²SCAN, with no interaction or barrier. Charge 0 wasn't searched, since all three traps of one electron that we tested gave it to the band in a larger cell. A formation energy has the Fermi level at the same method's conduction edge, counts F from ½F₂ and O from ½O₂ at rest, and has Kumagai and Oba's correction for a charge's images. A level (q/q′) is the Fermi level at which those charges' lowest forms tie. Unless they say otherwise, levels are counted from the same method's conduction edge in the perfect cell, with its atoms at rest, so a positive one is in the band. The valence edge is that cell's highest filled level, and a level under it means that the holes would rather be in the band. Two charges' forms may lie at different places, and what is calculated from both then includes the energy of that move. The edges are from a 2×2×2 mesh through Γ. Electrons that spread over more than a quarter of the atoms are the band's, and give no value. Atoms' charges and spins, lengths and harmonic wavenumbers are r²SCAN's, the last with all but the defect's own atoms held. A free energy adds the ideal gases, those atoms' modes and an O₂'s spin states, less the chosen O's three modes for each O of the film that those atoms include or replace, and no other change in the film's vibrations or edges. To see whether the glass itself had relaxed, each of r²SCAN's forms was undone and relaxed, which can miss a gain. A form one hop away wasn't, and may include one. It's the end of a hop that was recorded, and others may end lower. In, Ga and Zn count as bonded to O, F or N within 2.65, 2.35 and 2.5 Å, and to Cl within 0.35 more. Two anions are bonded within 2.1 Å, or 2.3 with Cl. A metal's count of O leaves out an added O₂. Its bond to O is broken or made if it passes that length by 0.15 Å on both sides. Coordinates are in Å from the middle of the defect's anions, or from the O that has most of a lone hole, as are a form's distances to the chosen site and to other forms. The film's change leaves out any atom that is added or taken out, with its bonds.", "film's_making": "The film is modelled by 8 cubic, periodic and stoichiometric cells of 180 atoms, with no surface and no hydrogen of their own. A learned potential cooled each from a melt, at 10 K/ps from 1,900 to 700 K, at no pressure. r²SCAN relaxed the cells to zero pressure, though a cube keeps a shear stress of about 1 GPa, and aged them: it put a vacancy (neutral, and +2) or a proton at each O, or a hydride beside each metal atom, relaxed, undid that and relaxed again, and kept any form that was over 0.04 eV lower with no O–O or metal–metal bond. A wider search can still find lower ones. A sputtered or ALD film isn't made so, and its structure may differ.", "known_errors": "At 30 sites of ten such defects in three compositions, r²SCAN's search was repeated with up to twice the starts and other random shakes. Of their 55 forms, 51 kept their energy within 0.05 eV. The other four differed by 0.3 to 0.5 eV (20 to 35% of r²SCAN's mean gap), two each way, so a search can miss a lower form. The two that fell were among the five traps beside F or Cl, so the level (+1/−1) may well be too high, there by 0.15 eV. In cells four times as large, relaxed again in r²SCAN at the lower cutoff and with no new search, 55 formation energies moved by 0.13 eV, and 39 levels by 0.12 (root mean squares; both about 9% of that gap). Those of charged added O, of two holes and of two trapped electrons moved by up to 0.5. At the same structures, 16 r²SCAN levels differed in VASP by 0.04 eV, and 47 formation energies by 0.08 (root mean squares; 3 and 6% of that gap). From each method's conduction edge, 27 two-electron levels of added O, and of N, F or Cl in an O's place, lay on average 0.60 eV higher in r²SCAN than in the RPA with G₀W₀'s edge, and 0.42 higher in HSE06 (20 and 14% of G₀W₀'s gap). DD-PBE0's and HISS's differed from the RPA's by 2 and 4% of it (root mean squares).", "lab_check": "No energy or level of this defect in an amorphous film was compared with a measurement, so those and their trends with composition are unchecked. In crystals, the enthalpies of making ZnF₂ and GaF₃ from their metals' oxides and F₂, with O₂ given off, were compared with measured ones, at 298 K and with r²SCAN's harmonic modes. HSE06's were 2.5% off (0.05 eV for each F; a root mean square), within our bar of 0.2 eV, r²SCAN's and DD-PBE0's 3%, and HISS's 6%. In crystalline In₂O₃ and ZnO, r²SCAN's search found no form that traps further electrons. That agrees with measured films of In₂O₃ and (Mg,Zn)O, in which F is a shallow donor, though most of their F gives no carrier. HSE06's gap of amorphous InGaZnO₄ is 21% under measured ones, and DD-PBE0's and HISS's are 8 to 9% over.", "cell": {"atoms": "In48 Ga24 O108", "side_Å": 13.21, "film's_density_g/cm³": 6.44}, "site": "cell 7, site 164 (InGa2), an O that was chosen at random, apart from its cell's others", "that_O_in_the_perfect_film": {"its_metals_(and_how_many_O_each_has)": "Ga at 1.86 Å (5 O), Ga at 1.94 Å (5 O), In at 2.26 Å (7 O)", "Bader_charge_e": -1.3, "electron's_potential_energy_over_the_mean_at_O_eV": -0.07, "atoms_within_3.5_Å_of_it_xyz": "O 0.00 0.00 0.00; Ga 0.75 1.47 -0.84; Ga 0.95 -1.63 0.47; In -0.71 0.86 1.97; O 0.16 -1.49 2.19; In -1.44 -1.73 -1.69; O -0.73 2.68 0.52; O 0.74 -2.35 -1.39; O 2.11 0.47 -1.86; O 2.69 -1.04 0.58; O -2.73 0.41 1.16; O 1.04 1.84 2.41; O -0.13 2.29 -2.26; O -1.81 -2.76 0.18; O -0.57 -0.64 -3.22; O 2.03 2.80 -0.31"}, "cell's_gap_eV": {"r²SCAN": 1.38, "HSE06": 2.38, "DD-PBE0": 3.15, "HISS": 3.3, "HSE06, relaxed": 2.45}, "calculated_static_permittivity_in_the_correction": 14.8, "charges": [{"charge": "+1", "starting_structures": "26", "it_is": "a fluoride ion", "its_anions": [{"atom": "F", "its_metals_(and_how_many_O_each_has)": "Ga at 1.93 Å (4 O), In at 2.35 Å (5 O)", "Bader_charge_e": -0.79}], "from_the_chosen_site_Å": 0.1, "film's_change": {"furthest_move": "O by 0.69 Å", "move_over_0.5_Å": "1 O and 1 In", "bonds_broken": "1 In–O", "bonds_made": "1 In–O and 1 Ga–O"}, "atoms_within_3.5_Å_xyz": "F 0.00 0.00 0.00; Ga 0.69 1.59 -0.85; In -0.80 0.98 1.98; Ga 1.09 -2.09 0.56; O -0.70 2.55 0.38; O 2.02 0.45 -1.83; O 2.52 -0.94 0.63; O 0.69 -2.47 -1.29; O 0.10 -1.98 2.10; O -2.71 0.41 1.06; In -1.46 -1.91 -1.71; O 1.06 1.77 2.31; O -0.17 2.23 -2.34; O -0.56 -0.69 -3.13; O -1.91 -2.91 0.19", "its_own_atoms'_wavenumbers_cm⁻¹": [359, 283, 186], "formation_energy_eV": {"r²SCAN": -1.17, "HSE06": -0.94, "DD-PBE0": -0.6, "HISS": -0.48, "HSE06, relaxed": -0.89}, "of_which_the_images'_correction_in_r²SCAN_eV": 0.06, "to_add_for_a_free_energy_eV": {"against": "1 bar of F₂ and 0.2 bar of O₂"}}, {"charge": "−1", "starting_structures": "46, of which 31 shared their charge with a band, or had no bond to hold it", "it_is": "a fluoride ion, with two electrons trapped near it", "its_anions": [{"atom": "F", "its_metals_(and_how_many_O_each_has)": "Ga at 1.98 Å (4 O), In at 2.26 Å (5 O)", "Bader_charge_e": -0.81}], "trapped_electrons": {"of_the_highest_filled_level": "Ga with 3 O has 23% (and gains 0.67 e), In with 5 O has 14% (and gains 0.41 e)", "closest_of_those_metals": "Ga–In at 2.61 Å, against 4.27 in the perfect film"}, "from_the_chosen_site_Å": 0.7, "film's_change": {"furthest_move": "Ga by 2.34 Å", "move_over_0.5_Å": "4 Ga, 4 In and 12 O", "bonds_broken": "12 In–O and 2 Ga–O", "bonds_made": "10 In–O and 5 Ga–O"}, "atoms_within_3.5_Å_xyz": "F 0.00 0.00 0.00; Ga 0.89 -1.76 0.09; In -0.94 1.32 1.57; Ga -1.84 0.96 -1.30; O 0.08 -1.84 1.78; O 2.46 -0.77 0.16; O -0.83 2.42 -0.45; O -2.64 0.55 0.38; Ga 0.68 2.33 -1.57; O 0.59 -2.13 -1.86; O 1.83 0.98 -2.21; O 0.83 2.30 1.83; In -1.63 -1.44 -2.32; Ga 3.16 0.06 -1.29; O -2.09 -2.70 -0.20", "its_own_atoms'_wavenumbers_cm⁻¹": [396, 241, 201], "trapped_electrons'_Kohn–Sham_level_from_the_conduction_edge_eV": {"r²SCAN": -0.25, "HSE06": -0.78, "DD-PBE0": -1.49, "HISS": -1.3, "HSE06, relaxed": -0.98}, "formation_energy_eV": {"r²SCAN": 1.59, "HSE06": 1.46, "DD-PBE0": 1.16, "HISS": 1.43, "HSE06, relaxed": 1.43}, "of_which_the_images'_correction_in_r²SCAN_eV": 0.07, "to_add_for_a_free_energy_eV": {"against": "1 bar of F₂ and 0.2 bar of O₂"}}], "between_the_charges'_forms_in_r²SCAN_Å": {"+1 and −1": 0.7}, "levels_from_the_conduction_edge_eV": {"(+1/−1)": {"r²SCAN": 1.38, "HSE06": 1.2, "DD-PBE0": 0.88, "HISS": 0.95, "HSE06, relaxed": 1.16}}, "stablest_of_these_charges_at_the_conduction_edge,_before_any_hop": {"r²SCAN": "+1", "HSE06": "+1", "DD-PBE0": "+1", "HISS": "+1", "HSE06, relaxed": "+1"}, "those_methods_agree_on_it": true, "formation_energy_of_this_site's_bare_vacancy,_before_any_settling_elsewhere,_by_charge_eV": {"+2": {"r²SCAN": 2.63, "HSE06": 2.63, "DD-PBE0": 3.32, "HISS": 3.53, "HSE06, relaxed": 2.73}, "0": {"r²SCAN": 4.41, "HSE06": 4.25, "DD-PBE0": 4.3, "HISS": 4.77, "HSE06, relaxed": 4.24}}, "energy_of_filling_it_from_½F₂,_with_electrons_at_the_conduction_edge_eV": {"from charge 0 to +1": {"r²SCAN": -5.58, "HSE06": -5.19, "DD-PBE0": -4.9, "HISS": -5.24, "HSE06, relaxed": -5.14}, "from charge +2 to +1": {"r²SCAN": -3.8, "HSE06": -3.57, "DD-PBE0": -3.92, "HISS": -4.01, "HSE06, relaxed": -3.63}}, "if_it_parts_into_that_vacancy_and_a_distant_ion": {"added_ions_compared_in_this_cell": 2, "formation_energy_of_the_lowest_at_−1_eV": {"r²SCAN": -3.01, "HSE06": -2.89, "DD-PBE0": -3.25, "HISS": -3.52, "HSE06, relaxed": -2.93}, "its_sum_with_the_neutral_vacancy's_eV": {"r²SCAN": 1.4, "HSE06": 1.35, "DD-PBE0": 1.05, "HISS": 1.25, "HSE06, relaxed": 1.32}, "that_sum_over_the_searched_form_at_−1_eV": {"r²SCAN": -0.19, "HSE06": -0.11, "DD-PBE0": -0.11, "HISS": -0.18, "HSE06, relaxed": -0.11}, "level_(+1/−1)_with_that_sum,_from_the_conduction_edge_eV": {"r²SCAN": 1.28, "HSE06": 1.15, "DD-PBE0": 0.82, "HISS": 0.86, "HSE06, relaxed": 1.11}, "note": "The bare vacancy is shallow in r²SCAN, so the band may take its electrons."}, "notes": ["At charge −1, in r²SCAN, the highest filled level lies over the conduction edge or within 0.3 eV of it, so in a larger cell the band may take its electrons.", "At charge −1, the film doesn't go back once the defect is undone, but in r²SCAN stays 1.07 eV over where it began.", "In r²SCAN, HSE06, DD-PBE0, HISS and relaxed HSE06 it's a shallow donor here, unless the ion can leave its site behind, and this form at −1 is at most metastable."], "note_on_the_runs": "A run of rough relaxations has up to four, with the time of all and the steps of the longest.", "run_times": ["rough r²SCAN relaxations of a search, in our DFT code, 30 runs (180 atoms): 129 to 3,369 s each on 4 vCPUs (AMD EPYC, Intel Xeon).", "relaxations with a learned potential, and not DFT (180 atoms): 7 s on one shared H100.", "r²SCAN relaxation and single point, in our DFT code, 3 runs (180 atoms): 254 to 283 s each on 8 vCPUs (AMD EPYC).", "single points in HSE06, DD-PBE0, HISS, with the search for lower states, in our DFT code, 2 runs (180 atoms): 49 to 54 s each on one H100.", "HSE06 relaxation and single point, in our DFT code, 2 runs (180 atoms): 25 to 27 s each on one H100.", "r²SCAN force constants by finite differences, in our DFT code, 3 runs (180 atoms): 248 to 1,137 s each on 8 vCPUs (AMD EPYC, Intel Xeon).", "the molecule F₂ in each method, with its modes, in our DFT code (2 atoms): 170 s on 8 vCPUs (AMD EPYC).", "the molecule O₂ in each method, in our DFT code (2 atoms): 82 s on one H200.", "rough r²SCAN relaxations of a search, in our DFT code (180 atoms): 7 s on one H200.", "r²SCAN relaxation and single point, in our DFT code (180 atoms): 15 s on one H200.", "single points in HSE06, DD-PBE0, HISS, with the search for lower states, in our DFT code (180 atoms): 40 s on one H200.", "HSE06 relaxation and single point, in our DFT code (180 atoms): 25 s on one H200.", "single points in r²SCAN, HSE06, DD-PBE0, HISS, with the search for lower states, in our DFT code (180 atoms): 129 s on one H200.", "single points in HSE06, with the search for lower states, in our DFT code (180 atoms): 40 s on one H200."]}